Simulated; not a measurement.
{"formula": "Pd5InAs", "space_group": "P4/mmm", "property": "surface energy and work function", "of": {"face": "(0 0 1)", "termination": "half a plane of As, with 2 Pd at 1.49 Å beneath it as cut"}, "method": {"name": "r²SCAN on a slab", "program": "dft", "known_error": "In our r²SCAN tests, work functions were 0.2 eV too low on average and up to 0.7 (37 faces of 16 crystals), and five elements' mean surface energies within 21% of measurement; compounds' are untested."}, "notes": ["The surface stress is rough: in our test on one face of a metal, it went from 0.8 to 1.9 N/m with the mesh and the thickness.", "The cut leaves half of one plane on each side, and a face that ends in a whole plane can have very different values.", "The cut breaks 24.9 Pd–As (2.50 Å) and 12.4 Pd–Pd (2.98 Å) bonds per nm², for the two new faces together.", "The slab is bare and stoichiometric. A learned potential (PET-OMat) chose its cut and starting positions, from which r²SCAN relaxed it. A reconstruction may have been missed, and no other thickness was tried."], "structure": {"cell": {"a": 4.01, "c": 7.035}, "sites": [["Pd", "1a", 0, 0, 0], ["Pd", "4i", 0, 0.5, 0.2881], ["In", "1c", 0.5, 0.5, 0], ["As", "1b", 0, 0, 0.5]], "relaxed_in": "r²SCAN", "starting_structure": "a calculated one from the Materials Project", "slab": {"atoms": 28, "thickness_A": 14.1, "surface_cell": {"a": 5.67, "b": 5.67, "gamma": 90.0}}}, "values": {"surface_energy_J_per_m2": 1.5, "work_function_eV": 5.17, "tensile_surface_stress_averaged_over_directions_N_per_m": 0.8, "outer_atoms_move_out_from_slab_middle_A": {"As": -0.33}}, "ground_state": {"method": "r²SCAN", "program": "dft", "energy_above_hull_meV_per_atom": 0, "magnetic_order": "none"}, "notes_on_the_results": {"notes": ["Another cut of this face gives 1.48 J/m², as the mean of its two sides."]}, "run_times": {"this_property": ["The learned potential PET-OMat, first guess at the structure, which DFT may not use (7 atoms): 6 s on 4 vCPUs (AMD EPYC).", "The learned potential PET-OMat, screening and relaxations of candidate slabs, 3 runs (at most 112 atoms): from 28 s (1 face) to 2.1 min (13 faces) on 16 vCPUs, summing to 3.4 min.", "r²SCAN relaxation in a fixed cell, 5 runs (cell with vacuum, 4 steps): from 11 s (14 atoms, 81 k-points) to 85 s (56 atoms, 27 k-points) on 16 vCPUs (AMD EPYC), summing to 3.7 min.", "r²SCAN single point, 6 runs: from 21 s (14 atoms, 10×10×10 k-mesh) to 1.9 min (56 atoms, 56 k-points, cell with vacuum) on 16 vCPUs (AMD EPYC), summing to 5.2 min.", "r²SCAN single point, 4 runs: from 29 s (7 atoms, 1,960 k-points) to 62 s (7 atoms, 1,800 k-points) on 4 vCPUs (AMD EPYC), summing to 3.1 min.", "Together these used 3.5 vCPU-hours.", "These runs were for 5 cuts of its faces together."]}}